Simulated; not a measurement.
{"formula": "Pd12Cu3In", "space_group": "P4/mmm", "property": "electric field gradients and quadrupole couplings", "method": {"name": "r²SCAN", "program": "our DFT code", "known_error": "In our tests on 74 crystals, 83 quadrupole couplings of various elements lay typically 10% from the measured ones, and within 25% four times in five, though small ones can be far off."}, "notes": ["The gradients are for atoms at rest. Vzz is the tensor's principal value of largest size. A coupling is the size of eQVzz/h, for the isotope's tabulated quadrupole moment Q (Stone, IAEA, INDC(NDS)-0833, 2021). A site's number counts its element's sites in the structure's order.", "Spin–orbit coupling is left out, which can move the gradients at and beside In. In our tests it moved some heavy elements' by next to nothing, and Bi's in Bi₂Se₃ by over half."], "caution": "Some of these results are doubtful; see the notes after them.", "structure": {"cell": {"a": 3.89, "c": 15.431}, "sites": [["Pd", "1a", 0, 0, 0], ["Pd", "1b", 0, 0, 0.5], ["Pd", "2g", 0, 0, 0.2435], ["Pd", "4i", 0, 0.5, 0.1217], ["Pd", "4i", 0, 0.5, 0.3665], ["Cu", "1c", 0.5, 0.5, 0], ["Cu", "2h", 0.5, 0.5, 0.2442], ["In", "1d", 0.5, 0.5, 0.5]], "relaxed_in": "r²SCAN", "starting_structure": "a calculated one from the Alexandria database"}, "values": {"sites": {"Pd1": {"Vzz_1e21_V_per_m2": 2.02, "asymmetry": 0.0, "isotope": "105Pd", "quadrupole_coupling_size_MHz": 32.2, "highest_NQR_line_MHz": 9.66}, "Pd2": {"Vzz_1e21_V_per_m2": -5.31, "asymmetry": 0.0, "isotope": "105Pd", "quadrupole_coupling_size_MHz": 84.7, "highest_NQR_line_MHz": 25.4}, "Pd3": {"Vzz_1e21_V_per_m2": 1.04, "asymmetry": 0.0, "isotope": "105Pd", "quadrupole_coupling_size_MHz": 16.6, "highest_NQR_line_MHz": 4.99}, "Pd4": {"Vzz_1e21_V_per_m2": 1.37, "asymmetry": 0.81, "isotope": "105Pd", "quadrupole_coupling_size_MHz": 21.8, "highest_NQR_line_MHz": 5.96}, "Pd5": {"Vzz_1e21_V_per_m2": -1.62, "asymmetry": 0.21, "isotope": "105Pd", "quadrupole_coupling_size_MHz": 25.8, "highest_NQR_line_MHz": 7.68}, "Cu1": {"Vzz_1e21_V_per_m2": -0.19, "asymmetry": 0.0, "Vzz_axis": "along c", "isotope": "63Cu", "quadrupole_coupling_size_MHz": 1.01, "highest_NQR_line_MHz": 0.507}, "Cu2": {"Vzz_1e21_V_per_m2": -0.24, "asymmetry": 0.0, "Vzz_axis": "along c", "isotope": "63Cu", "quadrupole_coupling_size_MHz": 1.25, "highest_NQR_line_MHz": 0.626}, "In": {"Vzz_1e21_V_per_m2": null}}}, "ground_state": {"method": "r²SCAN", "program": "our DFT code", "energy_above_hull_meV_per_atom": 18, "magnetic_order": "none"}, "notes_on_the_results": {"notes": ["In 10²¹ V/m², Vzz comes out as −0.25 (asymmetry 0.00) at In. That isn't given as a value, since it changes much with the k-points.", "At Cu1, a coarser mesh of k-points changes the gradient by 5%.", "By Löwdin's projections, Cu1's d orbitals hold 9.77 electrons, and dxy + dx²−y² − (dxz + dyz)/2 − dz² is 0.00, with z along the axis of Vzz; Cu2's d orbitals hold 9.76 electrons, and dxy + dx²−y² − (dxz + dyz)/2 − dz² is 0.00, with z along the axis of Vzz. These counts move charge from anions to cations, so they compare only between sites with like neighbours, and to about 0.03 electron. A positive imbalance makes Vzz more positive, but uneven p orbitals, which aren't counted, often outweigh it.", "The gradient at Pd1, Pd2, Pd3, Pd4 and Pd5 is what is left of large parts that cancel. In our repeats of gradients over 0.3 × 10²¹ V/m² that passed our other checks, our DFT code's and VASP's sizes differed by over a quarter at 3 of 36 sites of Pd and 12 of 55 of Pt.", "At Pd1, Pd2, Pd3, Pd4 and Pd5, a coarser mesh of k-points may change the gradient by up to a quarter, or by 0.04 × 10²¹ V/m² where it is small.", "Where the asymmetry is near 1, Vzz's sign and axis say little."]}, "run_times": {"this_property": ["Our DFT code, r²SCAN single point with electric field gradients (16 atoms, 768 k-points): 15 s on 16 vCPUs (AMD EPYC).", "Our DFT code, r²SCAN single point with electric field gradients (16 atoms, 392 k-points): 41 s on 4 vCPUs (AMD EPYC).", "Our DFT code, r²SCAN single point (16 atoms, 864 k-points): 50 s on 16 vCPUs (Intel Xeon).", "Together these used 20 vCPU-minutes."]}}